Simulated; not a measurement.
{"series": "decomposition of an adsorbed fragment, as the reaction changes (crystal: Si; face: (001)-2×1; cover of the other sites: none; site: the two atoms of one dimer; site's atoms: Si and Ge; other atom's group: H)", "what_changes": "the reaction", "about": "These values are gathered from the members' own records, and the series may have further members that aren't given here. A pair of members is compared in the methods that have both. The methods disagree on it if two put it in opposite orders, each by more than any stated margin, and it's otherwise too close to tell if one is within that margin. Signs are counted likewise. A percentage is null where the mean size is within the margin. Agreement between methods doesn't show that they're right.", "quantities": [{"quantity": "the barrier from the lowest earlier minimum on the surface to the saddle, in eV", "methods_and_checks": ["Plane-wave PAW DFT on slabs in the DFT code, with no zero-point terms. A learned potential proposed the structures, r²SCAN+rVV10 converged them, and any other method is a single point on those. This sort of step missed our check against measurements. Against a barrier that we estimated from the measured lifetime of SiH₃ on Si(001) and an assumed prefactor, with zero-point terms added and the lowest of our mechanisms, r²SCAN+rVV10 was 0.34 eV too low (36% of its size). On the same structures the error was 0.34 eV (37%) in HSE06-D3(BJ), 0.53 eV (56%) in rev-vdW-DF2, 0.40 eV (43%) in RPBE. RPBE has no dispersion term, so can put a state that dispersion binds, as it does a large adsorbed molecule, far too high. The methods' agreement is therefore also counted without it."], "members": [{"member": "BH₂* → BH* + H*, at the two atoms of one dimer (Si–BH₂ and Ge–H)", "note": "Its own record lists a doubt.", "r²SCAN+rVV10": 1.34, "HSE06-D3(BJ)": 1.42, "rev-vdW-DF2": 1.3, "RPBE": 1.28}, {"member": "GeH₃* → GeH₂* + H*, at the two atoms of one dimer (Si–GeH₃ and Ge–H)", "note": "Its value was withheld."}, {"member": "PH₂* → PH* + H*, at the two atoms of one dimer (Si–PH₂ and Ge–H)", "note": "Its own record lists a doubt. In one of its states a bare dimer is flat, and the methods disagree on what that costs.", "r²SCAN+rVV10": 0.95, "HSE06-D3(BJ)": 1.17, "rev-vdW-DF2": 1.21, "RPBE": 1.27}, {"member": "SiH₃* → SiH₂* + H*, at the two atoms of one dimer (Si–SiH₃ and Ge–H)", "note": "Its own record lists a doubt. In one of its states a bare dimer is flat, and the methods disagree on what that costs. The program warned of one of its states in HSE06-D3(BJ).", "r²SCAN+rVV10": 0.89, "HSE06-D3(BJ)": 1.04, "rev-vdW-DF2": 0.99, "RPBE": 1.09}], "agreement": {"margin": 0.03, "all methods but RPBE": {"on_each_member's_sign": {"agree": 3, "disagree": 0}, "on_each_pair's_order": {"agree": 3, "disagree": 0}}, "all methods": {"on_each_member's_sign": {"agree": 3, "disagree": 0}, "on_each_pair's_order": {"agree": 2, "disagree": 0, "too_close_to_tell": 1}}, "HSE06-D3(BJ) against r²SCAN+rVV10": {"on_each_member's_sign": {"agree": 3, "disagree": 0}, "on_each_pair's_order": {"agree": 3, "disagree": 0}, "mean_difference": 0.15, "mean_absolute_difference_as_percent_of_the_mean_size": 14.2, "mean_absolute_difference_in_changes_between_members_as_percent_of_their_mean_size": 31.1}, "rev-vdW-DF2 against r²SCAN+rVV10": {"on_each_member's_sign": {"agree": 3, "disagree": 0}, "on_each_pair's_order": {"agree": 3, "disagree": 0}, "mean_difference": 0.107, "mean_absolute_difference_as_percent_of_the_mean_size": 12.6, "mean_absolute_difference_in_changes_between_members_as_percent_of_their_mean_size": 66.7}, "RPBE against r²SCAN+rVV10": {"on_each_member's_sign": {"agree": 3, "disagree": 0}, "on_each_pair's_order": {"agree": 2, "disagree": 0, "too_close_to_tell": 1}, "mean_difference": 0.153, "mean_absolute_difference_as_percent_of_the_mean_size": 18.2, "mean_absolute_difference_in_changes_between_members_as_percent_of_their_mean_size": 84.4}}}, {"quantity": "the largest rise on the whole way from the reactants to the products, any desorption included, in eV", "methods_and_checks": ["Plane-wave PAW DFT on slabs in the DFT code, with no zero-point terms. A learned potential proposed the structures, r²SCAN+rVV10 converged them, and any other method is a single point on those. This sort of step missed our check against measurements. Against a barrier that we estimated from the measured lifetime of SiH₃ on Si(001) and an assumed prefactor, with zero-point terms added and the lowest of our mechanisms, r²SCAN+rVV10 was 0.34 eV too low (36% of its size). On the same structures the error was 0.34 eV (37%) in HSE06-D3(BJ), 0.53 eV (56%) in rev-vdW-DF2, 0.40 eV (43%) in RPBE. RPBE has no dispersion term, so can put a state that dispersion binds, as it does a large adsorbed molecule, far too high. The methods' agreement is therefore also counted without it."], "members": [{"member": "BH₂* → BH* + H*, at the two atoms of one dimer (Si–BH₂ and Ge–H)", "note": "Its own record lists a doubt.", "r²SCAN+rVV10": 1.34, "HSE06-D3(BJ)": 1.42, "rev-vdW-DF2": 1.3, "RPBE": 1.28}, {"member": "GeH₃* → GeH₂* + H*, at the two atoms of one dimer (Si–GeH₃ and Ge–H)", "note": "Its value was withheld."}, {"member": "PH₂* → PH* + H*, at the two atoms of one dimer (Si–PH₂ and Ge–H)", "note": "Its own record lists a doubt. In one of its states a bare dimer is flat, and the methods disagree on what that costs.", "r²SCAN+rVV10": 0.95, "HSE06-D3(BJ)": 1.17, "rev-vdW-DF2": 1.21, "RPBE": 1.27}, {"member": "SiH₃* → SiH₂* + H*, at the two atoms of one dimer (Si–SiH₃ and Ge–H)", "note": "Its own record lists a doubt. In one of its states a bare dimer is flat, and the methods disagree on what that costs. The program warned of one of its states in HSE06-D3(BJ).", "r²SCAN+rVV10": 0.89, "HSE06-D3(BJ)": 1.04, "rev-vdW-DF2": 0.99, "RPBE": 1.09}], "agreement": {"margin": 0.03, "all methods but RPBE": {"on_each_member's_sign": {"agree": 3, "disagree": 0}, "on_each_pair's_order": {"agree": 3, "disagree": 0}}, "all methods": {"on_each_member's_sign": {"agree": 3, "disagree": 0}, "on_each_pair's_order": {"agree": 2, "disagree": 0, "too_close_to_tell": 1}}, "HSE06-D3(BJ) against r²SCAN+rVV10": {"on_each_member's_sign": {"agree": 3, "disagree": 0}, "on_each_pair's_order": {"agree": 3, "disagree": 0}, "mean_difference": 0.15, "mean_absolute_difference_as_percent_of_the_mean_size": 14.2, "mean_absolute_difference_in_changes_between_members_as_percent_of_their_mean_size": 31.1}, "rev-vdW-DF2 against r²SCAN+rVV10": {"on_each_member's_sign": {"agree": 3, "disagree": 0}, "on_each_pair's_order": {"agree": 3, "disagree": 0}, "mean_difference": 0.107, "mean_absolute_difference_as_percent_of_the_mean_size": 12.6, "mean_absolute_difference_in_changes_between_members_as_percent_of_their_mean_size": 66.7}, "RPBE against r²SCAN+rVV10": {"on_each_member's_sign": {"agree": 3, "disagree": 0}, "on_each_pair's_order": {"agree": 2, "disagree": 0, "too_close_to_tell": 1}, "mean_difference": 0.153, "mean_absolute_difference_as_percent_of_the_mean_size": 18.2, "mean_absolute_difference_in_changes_between_members_as_percent_of_their_mean_size": 84.4}}}, {"quantity": "the reaction energy, in eV", "methods_and_checks": ["Plane-wave PAW DFT on slabs in the DFT code, with no zero-point terms. A learned potential proposed the structures, r²SCAN+rVV10 converged them, and any other method is a single point on those. This sort of step missed our check against measurements. Against a barrier that we estimated from the measured lifetime of SiH₃ on Si(001) and an assumed prefactor, with zero-point terms added and the lowest of our mechanisms, r²SCAN+rVV10 was 0.34 eV too low (36% of its size). On the same structures the error was 0.34 eV (37%) in HSE06-D3(BJ), 0.53 eV (56%) in rev-vdW-DF2, 0.40 eV (43%) in RPBE. RPBE has no dispersion term, so can put a state that dispersion binds, as it does a large adsorbed molecule, far too high. The methods' agreement is therefore also counted without it."], "members": [{"member": "BH₂* → BH* + H*, at the two atoms of one dimer (Si–BH₂ and Ge–H)", "note": "Its own record lists a doubt.", "r²SCAN+rVV10": -0.76, "HSE06-D3(BJ)": -0.67, "rev-vdW-DF2": -0.62, "RPBE": -0.64}, {"member": "GeH₃* → GeH₂* + H*, at the two atoms of one dimer (Si–GeH₃ and Ge–H)", "note": "Its own record lists a doubt. In one of its states a bare dimer is flat, and the methods disagree on what that costs.", "r²SCAN+rVV10": -1.04, "HSE06-D3(BJ)": -0.97, "rev-vdW-DF2": -0.93, "RPBE": -0.85}, {"member": "PH₂* → PH* + H*, at the two atoms of one dimer (Si–PH₂ and Ge–H)", "note": "Its own record lists a doubt. In one of its states a bare dimer is flat, and the methods disagree on what that costs.", "r²SCAN+rVV10": -0.63, "HSE06-D3(BJ)": -0.52, "rev-vdW-DF2": -0.53, "RPBE": -0.47}, {"member": "SiH₃* → SiH₂* + H*, at the two atoms of one dimer (Si–SiH₃ and Ge–H)", "note": "Its own record lists a doubt. In one of its states a bare dimer is flat, and the methods disagree on what that costs.", "r²SCAN+rVV10": -0.91, "HSE06-D3(BJ)": -0.83, "rev-vdW-DF2": -0.76, "RPBE": -0.69}], "agreement": {"margin": 0.03, "all methods but RPBE": {"on_each_member's_sign": {"agree": 4, "disagree": 0}, "on_each_pair's_order": {"agree": 6, "disagree": 0}}, "all methods": {"on_each_member's_sign": {"agree": 4, "disagree": 0}, "on_each_pair's_order": {"agree": 6, "disagree": 0}}, "HSE06-D3(BJ) against r²SCAN+rVV10": {"on_each_member's_sign": {"agree": 4, "disagree": 0}, "on_each_pair's_order": {"agree": 6, "disagree": 0}, "mean_difference": 0.0875, "mean_absolute_difference_as_percent_of_the_mean_size": 10.5, "mean_absolute_difference_in_changes_between_members_as_percent_of_their_mean_size": 9.4}, "rev-vdW-DF2 against r²SCAN+rVV10": {"on_each_member's_sign": {"agree": 4, "disagree": 0}, "on_each_pair's_order": {"agree": 6, "disagree": 0}, "mean_difference": 0.125, "mean_absolute_difference_as_percent_of_the_mean_size": 15.0, "mean_absolute_difference_in_changes_between_members_as_percent_of_their_mean_size": 13.0}, "RPBE against r²SCAN+rVV10": {"on_each_member's_sign": {"agree": 4, "disagree": 0}, "on_each_pair's_order": {"agree": 6, "disagree": 0}, "mean_difference": 0.173, "mean_absolute_difference_as_percent_of_the_mean_size": 20.7, "mean_absolute_difference_in_changes_between_members_as_percent_of_their_mean_size": 23.9}}}]}